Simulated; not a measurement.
{"material": "amorphous SiO₂/largely crystalline HfO₂ with an oxide layer of 75% Mo and 25% Ba", "family": "dipole layers between amorphous silica and largely crystalline hafnia", "design": {"dopant": "Mo", "codopant": "Ba", "share": 25}, "added_cations_1e14_per_cm2": {"Ba": 1.81, "Mo": 5.44}, "method": "Learned potentials made this structure. NEP89 quenched the two films, and PET-MAD relaxed them, and then, with every mass set to 25 u, melted the middle of the stack at 5000 K, held it at 3200 K for 4.5 ps, cooled it to 1400 K in 9 ps and then to 100 K, and relaxed it. r²SCAN at 500 eV (PAW, Γ point, dipole correction) then relaxed it for up to 12 steps, towards 0.12 eV/Å. Atoms tagged 0 stayed where the potentials put them, and those tagged 2 moved as one body. The undoped stacks' and crystalline oxides' values were calculated beforehand in the DFT code, with the same PAW files. A threshold shift is the vacuum step of a blank, which is the same stack with a layer of HfO₂, less this stack's.", "check_against_measurements": "This method missed its check: for six elements, differences between mean shifts were 0.32 V off, where 0.25 was allowed and predicting no change gives 0.44. That supports a large change's direction, and not its size. The other quantities are unchecked. No measured shift was compared for Ba. No measured shift was compared for Mo.", "limits": "There is no silicon channel, gate metal or fixed charge, and the layer was put at the interface by hand. The potentials have no explicit long-range electrostatics. PET-MAD's energies favour large dipoles more than r²SCAN's do, so it probably exaggerates differences between layers. The slab's free faces can set its gap. The melt's height is fixed by an assumed volume for each oxide, which the added thickness mostly repeats.", "note": "This is one small glass. Its step scatters from glass to glass by 0.6 to 1.2 V, depending on the layer, so only the mean of many is a prediction. A state's shares are as the DFT code divides it among the atoms, and another division would give other shares.", "zero_of_the_shifts": "The blank only adds HfO₂ to HfO₂, which should shift nothing, yet its vacuum step lies 0.26 ± 0.05 V from that of the stack with no layer, for an unknown cause. So the zero of these shifts is unsure by about that much, and those from the blank were mostly more negative than the measured ones.", "threshold_shift_of_all_cells_V": {"mean": -0.727, "standard_error": 0.089, "cells": 125, "mean_from_the_stack_with_no_layer": -0.458}, "r2SCAN": {"vacuum_step_hafnia_less_silica_eV": -1.008, "slab_gap_eV": 2.141, "highest_filled_state_shares": {"Si": 0.05, "O": 0.94, "Hf": 0.0, "Mo": 0.0, "Ba": 0.01}, "lowest_empty_state_shares": {"Si": 0.02, "O": 0.37, "Hf": 0.0, "Mo": 0.6, "Ba": 0.0}, "threshold_shift_V": -0.233, "largest_force_left_eV_per_angstrom": 0.116, "dopants": {"Ba": {"effective_coordination_number": 6.46, "oxygen_bond_angstrom": 2.714, "share_of_its_oxygens_on_Si": 0.23, "share_of_its_oxygens_on_Hf": 0.38}, "Mo": {"effective_coordination_number": 3.97, "oxygen_bond_angstrom": 1.782, "share_of_its_oxygens_on_Si": 0.31, "share_of_its_oxygens_on_Hf": 0.38}}, "Si_O_Si_bridges": 43, "oxygens_on_one_Si": 10, "O_O_bonds": 0}, "structure_from_the_learned_potentials": {"cell_angstrom": [10.5, 10.5, 31.0], "elements": "Si Si O O O O Si Si O Si Si Si O O Si O O O O O Si Si Si O Si Si O O Si Si O Si O O O O O Si Si O O O O O O O O O O O Si O Si O O O Si O O O Si O O O O O O O O Si Si O O O O O Hf Hf Hf O O O Hf O O O O O Hf O Hf O Hf O O O O Hf O O Hf O Hf Hf Hf O O Hf Hf O Hf O O O O O Hf O O O O O Hf Hf Hf O Hf O Hf O O O O O O Hf O O O O O Hf O Hf Mo O Mo O Ba O O O Mo Ba O O O O O Mo O O O Mo O Mo O O O O O O", "tags": "1110111010001000001010101001111100010000111001100100101001011110011001011121111112121222212121211222122211121122221211122121211222111122222211211111111111111111111111111111", "positions_angstrom": [[2.165, 0.006, 12.814], [8.085, 1.063, 9.426], [2.001, 5.683, 9.81], [2.651, 1.291, 7.456], [1.129, 0.105, 9.798], [7.164, 2.102, 17.247], [4.728, 4.123, 14.645], [8.625, 1.405, 6.347], [8.315, 4.164, 19.953], [2.862, 2.906, 7.387], [1.826, 6.92, 8.74], [10.411, 3.842, 6.297], [1.252, 4.752, 15.778], [6.499, 3.457, 7.62], [7.624, 4.631, 7.664], [4.256, 3.054, 6.466], [7.015, 5.874, 6.841], [8.949, 10.359, 5.924], [2.95, 9.886, 11.477], [7.37, 8.236, 5.799], [0.004, 10.329, 10.956], [3.783, 0.12, 7.494], [3.096, 4.537, 10.17], [3.461, 9.398, 6.463], [6.97, 8.151, 12.058], [7.291, 8.768, 9.005], [8.755, 1.414, 7.99], [8.372, 7.87, 12.836], [9.727, 7.466, 12.02], [7.843, 3.891, 10.466], [1.583, 2.897, 17.935], [5.579, 5.411, 11.898], [2.096, 7.242, 5.594], [6.136, 8.044, 8.115], [7.091, 1.838, 5.861], [0.262, 6.632, 13.027], [9.135, 4.276, 7.21], [0.604, 6.722, 6.081], [6.324, 7.329, 6.651], [3.176, 3.6, 8.846], [2.685, 1.545, 13.054], [2.347, 9.533, 14.016], [7.392, 2.397, 10.023], [7.843, 4.937, 9.228], [9.776, 2.42, 5.715], [7.404, 8.214, 10.496], [1.816, 8.241, 9.632], [1.421, 3.504, 6.88], [3.222, 7.095, 7.917], [9.418, 6.108, 11.169], [3.409, 7.758, 6.438], [8.639, 8.682, 8.046], [5.843, 1.999, 16.373], [4.869, 7.239, 5.93], [8.104, 0.404, 14.71], [10.0, 7.893, 5.816], [8.78, 8.806, 6.397], [0.596, 0.318, 12.366], [7.026, 10.352, 9.253], [6.84, 4.479, 11.563], [2.389, 3.106, 12.944], [5.879, 6.983, 12.066], [2.676, 3.62, 11.435], [5.224, 0.85, 7.27], [3.758, 9.966, 8.955], [10.215, 8.73, 11.176], [4.485, 5.216, 10.703], [0.204, 5.249, 5.46], [0.657, 6.54, 7.698], [2.484, 9.69, 9.948], [5.748, 2.313, 6.748], [9.171, 0.591, 10.521], [3.683, 9.282, 21.34], [5.879, 2.468, 21.855], [7.826, 2.446, 25.534], [5.671, 3.729, 19.646], [7.76, 6.128, 19.927], [4.822, 4.342, 21.425], [5.022, 7.716, 21.328], [3.114, 1.11, 20.606], [9.606, 4.099, 17.39], [2.576, 5.951, 25.528], [10.165, 7.694, 21.352], [10.267, 2.449, 25.477], [0.677, 0.706, 19.764], [7.828, 5.945, 25.529], [2.569, 9.45, 25.532], [10.221, 7.702, 23.52], [8.972, 7.698, 25.107], [1.498, 7.691, 20.47], [6.385, 9.446, 24.007], [0.742, 2.426, 21.801], [8.973, 0.695, 25.109], [4.087, 7.718, 19.316], [7.498, 4.193, 23.717], [10.396, 9.461, 16.044], [8.882, 9.37, 21.164], [3.719, 0.697, 25.107], [4.971, 0.696, 23.522], [7.5, 0.694, 23.721], [1.768, 2.468, 19.963], [4.972, 7.695, 23.52], [3.719, 7.699, 25.104], [3.722, 4.198, 25.108], [9.882, 0.704, 21.375], [6.151, 9.473, 21.904], [1.465, 5.973, 18.276], [1.136, 5.951, 24.001], [7.435, 9.674, 19.674], [6.048, 9.336, 18.026], [6.386, 5.945, 24.006], [7.499, 7.697, 23.719], [4.971, 4.196, 23.524], [10.223, 0.697, 23.521], [0.828, 9.626, 21.849], [10.268, 5.95, 25.474], [2.08, 5.759, 20.231], [8.59, 9.421, 18.045], [3.795, 5.24, 18.645], [2.249, 7.702, 23.713], [2.251, 0.7, 23.715], [3.725, 6.131, 21.426], [6.385, 2.443, 24.007], [7.264, 2.438, 20.208], [1.133, 9.451, 24.002], [10.024, 6.887, 16.732], [4.807, 0.521, 21.464], [10.263, 9.451, 25.476], [1.136, 2.45, 24.004], [2.574, 2.45, 25.533], [8.825, 4.75, 13.711], [0.848, 5.794, 21.898], [4.008, 8.074, 16.428], [6.062, 0.702, 19.919], [5.01, 9.446, 25.474], [8.973, 4.195, 25.104], [5.016, 2.446, 25.481], [5.018, 5.95, 25.48], [7.821, 9.446, 25.54], [2.25, 4.199, 23.717], [8.866, 6.048, 21.654], [9.802, 4.187, 21.474], [10.222, 4.196, 23.518], [2.056, 9.651, 20.081], [6.679, 9.97, 14.657], [6.629, 7.8, 20.055], [0.785, 4.509, 17.412], [0.848, 3.693, 13.138], [1.837, 7.425, 15.078], [5.703, 2.868, 14.965], [9.323, 7.248, 19.475], [3.292, 10.176, 18.376], [10.056, 8.471, 17.44], [9.53, 1.384, 17.051], [8.656, 2.413, 21.756], [6.542, 5.589, 18.132], [3.223, 3.751, 14.17], [6.214, 5.856, 21.71], [8.577, 0.99, 19.693], [10.001, 4.817, 12.541], [5.522, 0.468, 15.771], [0.58, 4.224, 19.912], [3.034, 3.846, 20.718], [4.376, 8.829, 17.938], [6.351, 9.46, 12.844], [5.128, 4.546, 17.855], [4.739, 5.0, 16.039], [5.2, 5.015, 13.407], [1.019, 8.863, 18.386], [4.716, 2.744, 17.346], [7.011, 8.536, 15.458], [9.3, 3.68, 11.223]]}, "structure_after_r2SCAN": {"cell_angstrom": [10.5, 10.5, 31.0], "elements": "Si Si O O O O Si Si O Si Si Si O O Si O O O O O Si Si Si O Si Si O O Si Si O Si O O O O O Si Si O O O O O O O O O O O Si O Si O O O Si O O O Si O O O O O O O O Si Si O O O O O Hf Hf Hf O O O Hf O O O O O Hf O Hf O Hf O O O O Hf O O Hf O Hf Hf Hf O O Hf Hf O Hf O O O O O Hf O O O O O Hf Hf Hf O Hf O Hf O O O O O O Hf O O O O O Hf O Hf Mo O Mo O Ba O O O Mo Ba O O O O O Mo O O O Mo O Mo O O O O O O", "tags": "1110111010001000001010101001111100010000111001100100101001011110011001011121111112121222212121211222122211121122221211122121211222111122222211211111111111111111111111111111", "positions_angstrom": [[2.124, -0.051, 12.796], [8.074, 1.069, 9.424], [1.963, 5.678, 9.795], [2.651, 1.291, 7.456], [1.13, 0.095, 9.798], [6.628, 2.17, 17.496], [4.533, 4.186, 14.597], [8.625, 1.405, 6.347], [7.621, 4.212, 19.781], [2.862, 2.906, 7.387], [1.826, 6.92, 8.74], [10.411, 3.842, 6.297], [0.833, 4.865, 15.666], [6.499, 3.457, 7.62], [7.624, 4.631, 7.664], [4.256, 3.054, 6.466], [7.015, 5.874, 6.841], [8.949, 10.359, 5.924], [2.93, 9.812, 11.483], [7.37, 8.236, 5.799], [-0.027, 10.272, 10.914], [3.783, 0.12, 7.494], [3.084, 4.562, 10.148], [3.461, 9.398, 6.463], [6.916, 8.182, 12.056], [7.291, 8.768, 9.005], [8.755, 1.414, 7.99], [8.337, 7.929, 12.813], [9.627, 7.439, 11.93], [7.785, 3.892, 10.464], [0.998, 2.924, 17.81], [5.508, 5.435, 11.856], [2.096, 7.242, 5.594], [6.136, 8.044, 8.115], [7.091, 1.838, 5.861], [0.176, 6.608, 12.928], [9.135, 4.276, 7.21], [0.604, 6.722, 6.081], [6.324, 7.329, 6.651], [3.176, 3.6, 8.846], [2.609, 1.509, 12.903], [2.314, 9.55, 14.053], [7.354, 2.394, 10.005], [7.843, 4.937, 9.228], [9.776, 2.42, 5.715], [7.364, 8.203, 10.491], [1.81, 8.24, 9.617], [1.421, 3.504, 6.88], [3.222, 7.095, 7.917], [9.269, 6.07, 11.146], [3.409, 7.758, 6.438], [8.639, 8.682, 8.046], [5.472, 2.097, 16.392], [4.869, 7.239, 5.93], [7.824, 0.53, 14.702], [10.0, 7.893, 5.816], [8.78, 8.806, 6.397], [0.537, 0.17, 12.363], [7.026, 10.352, 9.253], [6.747, 4.463, 11.54], [2.305, 3.067, 12.877], [5.858, 6.986, 12.098], [2.683, 3.665, 11.424], [5.224, 0.85, 7.27], [3.758, 9.966, 8.955], [10.142, 8.668, 11.043], [4.459, 5.292, 10.618], [0.204, 5.249, 5.46], [0.657, 6.54, 7.698], [2.484, 9.677, 9.946], [5.748, 2.313, 6.748], [9.17, 0.599, 10.505], [2.99, 9.306, 21.129], [5.176, 2.49, 21.687], [7.07, 2.471, 25.397], [4.955, 3.752, 19.494], [7.033, 6.166, 19.845], [4.135, 4.348, 21.295], [4.305, 7.743, 21.198], [2.438, 1.11, 20.402], [9.083, 4.064, 17.068], [1.82, 5.975, 25.39], [9.456, 7.726, 21.212], [9.512, 2.473, 25.34], [-0.019, 0.764, 19.613], [7.072, 5.969, 25.392], [1.813, 9.474, 25.394], [9.466, 7.726, 23.383], [8.216, 7.722, 24.97], [0.815, 7.711, 20.368], [5.63, 9.47, 23.869], [0.038, 2.449, 21.674], [8.217, 0.72, 24.972], [3.449, 7.62, 19.187], [6.743, 4.217, 23.58], [9.781, 9.391, 15.913], [8.172, 9.4, 21.068], [2.964, 0.722, 24.97], [4.216, 0.72, 23.385], [6.745, 0.718, 23.584], [1.096, 2.497, 19.854], [4.216, 7.72, 23.383], [2.964, 7.723, 24.967], [2.966, 4.222, 24.971], [9.169, 0.736, 21.237], [5.411, 9.504, 21.794], [0.731, 6.04, 18.17], [0.38, 5.975, 23.864], [6.768, 9.685, 19.53], [5.34, 9.39, 17.921], [5.63, 5.969, 23.868], [6.744, 7.722, 23.582], [4.216, 4.221, 23.387], [9.467, 0.722, 23.384], [0.117, 9.663, 21.702], [9.513, 5.974, 25.337], [1.384, 5.786, 20.117], [7.863, 9.467, 17.852], [3.022, 5.179, 18.441], [1.494, 7.726, 23.575], [1.495, 0.725, 23.578], [3.032, 6.136, 21.297], [5.629, 2.468, 23.87], [6.582, 2.452, 19.933], [0.377, 9.475, 23.864], [9.265, 6.855, 16.623], [4.124, 0.555, 21.315], [9.508, 9.475, 25.339], [0.381, 2.474, 23.866], [1.819, 2.474, 25.395], [8.754, 4.727, 13.712], [0.132, 5.806, 21.754], [3.509, 7.929, 16.313], [5.393, 0.698, 19.791], [4.255, 9.47, 25.337], [8.217, 4.219, 24.967], [4.261, 2.47, 25.343], [4.262, 5.974, 25.343], [7.065, 9.471, 25.402], [1.495, 4.224, 23.58], [8.169, 6.074, 21.532], [9.087, 4.205, 21.316], [9.467, 4.22, 23.381], [1.337, 9.677, 19.925], [6.408, 10.096, 14.584], [5.935, 7.856, 19.973], [0.234, 4.538, 17.248], [0.756, 3.621, 13.059], [1.266, 7.592, 15.128], [5.602, 3.039, 15.034], [8.573, 7.322, 19.356], [2.524, 10.022, 18.162], [9.294, 8.441, 17.305], [9.099, 1.376, 17.079], [7.942, 2.441, 21.554], [5.805, 5.721, 18.113], [3.075, 3.653, 14.16], [5.512, 5.872, 21.574], [7.919, 0.966, 19.557], [9.922, 4.794, 12.535], [5.236, 0.612, 15.67], [-0.117, 4.232, 19.757], [2.335, 3.864, 20.639], [3.726, 8.741, 17.821], [6.254, 9.512, 12.763], [4.468, 4.61, 17.742], [4.341, 5.12, 15.922], [4.995, 4.994, 13.305], [0.196, 8.869, 18.323], [4.188, 2.804, 17.154], [6.716, 8.678, 15.421], [9.219, 3.658, 11.23]]}, "run_times": ["melt and quench of 2 cells with the learned potential PET-MAD, 64 runs (172 atoms): 2,215 to 5,011 s each on 4 vCPUs (AMD EPYC, Intel Xeon).", "r²SCAN relaxation, 128 runs (172 atoms): 112 to 2,247 s each on 16 vCPUs (AMD EPYC, Intel Xeon).", "HSE06 single point, 4 runs (172 atoms): 556 to 752 s each on 16 vCPUs (AMD EPYC, Intel Xeon)."]}